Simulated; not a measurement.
{"property": "adsorption energy", "adsorbate": "SiMe2(NMe2)2", "adsorbate_name": "bis(dimethylamino)dimethylsilane", "adsorbate_formula": "C6H18N2Si", "surface": "a free monolayer of MoS₂", "series": ["Adsorption of SiMe2(NMe2)2 on layered materials, changing the material"], "definition": "The energy of the slab with one adsorbate, less those of the relaxed clean slab and the free adsorbate, so that a negative one means binding. It has no zero-point, thermal or spin–orbit term.", "method": "Plane-wave PAW DFT, with a dipole correction and Gaussian smearing of 0.01 eV, extrapolated to none. r²SCAN+rVV10 relaxed the slabs at a cutoff of 570 eV with a shifted 2×2 mesh. rev-vdW-DF2, RPBE-D3, HSE06-D3 and ωB97M-V are self-consistent single points on those structures, at 510 eV (570 for ωB97M-V). D3 is the dftd3 library's, with zero damping for RPBE and Becke–Johnson damping for HSE06. The free adsorbate is in a box, at Γ, relaxed from a conformer that the learned potential OrbMol chose. The DFT code's cutoffs are the middle of a smooth edge, and its single points have its search for lower electronic states. The slab's runs have no spin, and that with the adsorbate was tested for a magnetic state.", "slab": "The sheet has the bulk crystal's lattice, and one atom is held so that it can't drift. Its cell has 32 S and 16 Mo, and one adsorbate on one side, which is 0.72 per nm².", "search": "The learned potential PET-MAD with D3 and another learned potential proposed poses from 240 starts and 48 further moves. DFT took a few steps in 10 trials, and went on to relax 4. The search was for the whole molecule, and didn't look for its reactions, whose products may lie much lower. Starts were put in contact, so a barrier may lie between the gas and a structure here.", "known_errors": "Against 9 measured energies of hydrocarbons, N₂ and CO on graphite or graphene, r²SCAN+rVV10 passed our check. It missed them by 0.01 eV on average (3% of their mean), and changes between like cases by 0.02 eV (7%). The other methods' errors in the energies were 6% in rev-vdW-DF2 and 6% in RPBE-D3. None of those adsorbates had Si, so this case counts as unchecked. In 76 adsorptions of molecules on silicon and, less often, its oxide and nitride, mostly weak ones, the mean differences from our values corrected to CCSD(T) were 8% (0.05 eV) for r²SCAN+rVV10, 10% for rev-vdW-DF2, 12% for ωB97M-V, 15% for RPBE-D3 and 17% for HSE06-D3. In 70 random cases, two searches that were at least as thorough as this one differed by over 0.05 eV in five (by up to 1.2 eV, or about 50%), and in a sixth only one of them found a minimum with the molecule whole. So a lower structure is missed in a few per cent or more. In 25 cases, 1.3 to 2 times the area moved the energy by 0.02 eV on average (1%), and 0.19 at most. In 27 cases on nine crystalline faces, a slab half as thick again moved it by 0.01 eV on average (1%) and 0.08 at most, but on rutile TiO₂(110) the thickness moved it by up to 0.3 eV (12%).", "adsorption_energy_eV": {"r²SCAN+rVV10": -0.54, "rev-vdW-DF2": -0.52, "RPBE-D3": -0.61, "HSE06-D3": -0.75, "ωB97M-V": -0.67}, "agreement": "The 5 functionals agree on the sign. They span 0.23 eV, or 43% of r²SCAN+rVV10's value.", "log10_of_the_desorption_rate_per_s": {"about": "Only an estimate, which takes the binding energy for the barrier. Its prefactor of 1e16 per second is assumed, and could be off by two or three powers of ten. Each 0.1 eV of error in the energy is about another, and r²SCAN+rVV10 mostly binds too strongly, so the true rate is probably higher, and may lie outside the range. A reaction may come first.", "150 °C": {"r²SCAN+rVV10": 10, "range_over_the_functionals": [7, 10]}, "300 °C": {"r²SCAN+rVV10": 11, "range_over_the_functionals": [9, 11]}}, "in_r²SCAN+rVV10": {"geometry": {"about": "A bond here is a distance within 0.4 Å of the sum of two covalent radii, or 0.3 Å with H.", "binding": "No atom of it is within bonding distance of the surface, and it has no ordinary hydrogen bond.", "pair_that_comes_nearest_to_a_bond_ang": {"adsorbate H to surface S": 2.77}, "height_of_its_lowest_C_over_the_outermost_S_ang": 3.15, "its_most_changed_bonds_free_and_adsorbed_ang": {"Si–N": [[1.724, 1.751], [1.724, 1.72]]}, "largest_move_in_the_slab_but_for_H_ang": {"S": 0.02}, "shortest_distance_to_its_periodic_images_ang": 6.28}, "parts_of_the_energy_eV": {"straining_the_slab": 0.0, "straining_the_adsorbate": 0.08, "between_its_periodic_images_without_the_slab": 0.0, "joining_the_two_in_those_shapes": -0.62}, "rVV10's_term_within_the_whole_eV": -0.47, "bader_charges_e": {"net_on_the_adsorbate's_atoms": 0.02}, "dipole_of_the_free_adsorbate_debye": 0.06, "shift_of_the_vacuum_level_on_adsorption_eV": -0.24, "structure": {"about": "In Å, from the slab's nearest atom, with z along the outward normal.", "cell_ang": [[12.693, 0.0, 0.0], [-6.346, 10.992, 0.0], [0.0, 0.0, 24.0]], "adsorbate": ["Si -2.70 1.34 4.23", "C -2.64 0.66 5.97", "H -3.38 1.13 6.62", "H -2.86 -0.41 5.95", "H -1.66 0.78 6.44", "C -4.30 0.83 3.43", "H -4.33 -0.25 3.23", "H -4.46 1.33 2.47", "H -5.15 1.07 4.08", "C -0.08 1.35 3.44", "N -1.37 0.70 3.30", "C -1.23 -0.75 3.29", "H 0.60 1.03 2.64", "H -0.19 2.43 3.37", "H 0.42 1.11 4.40", "H -0.56 -1.07 2.49", "H -2.20 -1.23 3.12", "H -0.82 -1.14 4.24", "C -1.93 3.77 5.39", "N -2.60 3.06 4.32", "C -2.82 3.90 3.16", "H -1.80 3.13 6.26", "H -2.52 4.64 5.70", "H -0.94 4.14 5.08", "H -3.35 3.35 2.38", "H -1.88 4.26 2.73", "H -3.43 4.78 3.43"], "nearest_atoms_of_the_slab": ["S 0.00 0.00 0.00", "S -4.76 2.74 0.01", "S -1.58 2.73 0.01", "S -3.16 0.00 0.01", "S -1.58 -2.75 0.01", "S -3.17 5.49 0.02", "S 1.59 2.74 0.01", "S -6.34 0.00 0.02", "S 0.00 5.49 0.02", "S 1.59 -2.75 0.02", "S 3.17 0.00 0.02"]}}, "orbital_levels_from_the_vacuum_eV": {"about": "A thin slab's edges differ from a thick crystal's, and may be those of either face. An empty level within 1.2 eV of the vacuum is left out.", "r²SCAN+rVV10": {"clean_slab_over_the_whole_zone": {"highest_filled": -6.16, "lowest_empty": -4.4}, "free_adsorbate": {"highest_filled": -4.92}, "clean_slab_on_the_mesh": {"highest_filled": -6.19, "lowest_empty": -4.34}, "with_the_adsorbate_on_the_mesh": {"highest_filled": -5.04, "lowest_empty": -4.09, "shares_of_those_on_the_adsorbate": [0.98, 0.0]}}, "HSE06": {"clean_slab_over_the_whole_zone": {"highest_filled": -6.38, "lowest_empty": -4.23}, "free_adsorbate": {"highest_filled": -5.62}, "clean_slab_on_the_mesh": {"highest_filled": -6.44, "lowest_empty": -4.16}, "with_the_adsorbate_on_the_mesh": {"highest_filled": -5.69, "lowest_empty": -3.97, "shares_of_those_on_the_adsorbate": [0.98, 0.0]}}}, "runs_below": "They are those on the slab with its adsorbate, and any that ran out of memory. The references' had like inputs, and are left out with their warnings. The first steps were stopped after six on purpose, which the DFT code can call a failure.", "run_times": ["relaxations with a learned potential, and not DFT (75 atoms): 78 s on one shared H100.", "search for poses with the learned potential PET-MAD-S 1.6.0 and D3 (75 atoms): 947 s on 16 vCPUs (AMD EPYC).", "r²SCAN+rVV10 first steps from several poses in the DFT code, 3 runs (75 atoms): 361 to 706 s each on 8 vCPUs (AMD EPYC).", "r²SCAN+rVV10 relaxation, 2 runs (75 atoms): 90 to 147 s each on 8 vCPUs (AMD EPYC).", "r²SCAN+rVV10 single point, 2 runs (75 atoms): 722 to 814 s each on 8 vCPUs (AMD EPYC).", "rev-vdW-DF2 and RPBE single points (75 atoms): 79 s on 8 vCPUs (AMD EPYC).", "HSE06 single point (75 atoms): 19 s on one H100.", "ωB97M-V single point (75 atoms): 46 s on one H200."]}